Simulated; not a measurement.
{"formula": "C17H16N4S", "space_group": "P-1", "property": "electric field gradients and quadrupole couplings", "method": {"name": "r²SCAN+rVV10", "program": "dft", "known_error": "In our tests on 74 crystals, 83 quadrupole couplings of various elements lay typically 10% from the measured ones, and within 25% four times in five, though small ones can be far off."}, "notes": ["The gradients are for atoms at rest. Vzz is the tensor's principal value of largest size. A coupling is the size of eQVzz/h, for the isotope's tabulated quadrupole moment Q (Stone, IAEA, INDC(NDS)-0833, 2021). A site's number counts its element's sites in the structure's order.", "Our tests had no ²H, and no ¹⁴N in a molecule. Where water or a CH₃, NH₃ or NH₄ group turns, a measured coupling is an average, and can be far smaller."], "caution": "Some of these results are doubtful; see the notes after them.", "values": {"sites": {"C1": {"Vzz_1e21_V_per_m2": 2.89, "asymmetry": 0.94}, "C2": {"Vzz_1e21_V_per_m2": -2.81, "asymmetry": 0.7}, "C3": {"Vzz_1e21_V_per_m2": -1.22, "asymmetry": 0.94}, "C4": {"Vzz_1e21_V_per_m2": 2.13, "asymmetry": 0.55}, "C5": {"Vzz_1e21_V_per_m2": 1.32, "asymmetry": 0.81}, "C6": {"Vzz_1e21_V_per_m2": 3.58, "asymmetry": 0.4}, "C7": {"Vzz_1e21_V_per_m2": -2.73, "asymmetry": 0.68}, "C8": {"Vzz_1e21_V_per_m2": 2.91, "asymmetry": 0.35}, "C9": {"Vzz_1e21_V_per_m2": -3.35, "asymmetry": 0.03}, "C10": {"Vzz_1e21_V_per_m2": 3.4, "asymmetry": 0.44}, "C11": {"Vzz_1e21_V_per_m2": 3.78, "asymmetry": 0.06}, "C12": {"Vzz_1e21_V_per_m2": 0.62, "asymmetry": 0.17}, "C13": {"Vzz_1e21_V_per_m2": 2.69, "asymmetry": 0.16}, "C14": {"Vzz_1e21_V_per_m2": 2.22, "asymmetry": 0.47}, "C15": {"Vzz_1e21_V_per_m2": 2.92, "asymmetry": 0.14}, "C16": {"Vzz_1e21_V_per_m2": 0.91, "asymmetry": 0.09}, "C17": {"Vzz_1e21_V_per_m2": 3.46, "asymmetry": 0.09}, "H1": {"Vzz_1e21_V_per_m2": 3.17, "asymmetry": 0.25, "isotope": "2H", "quadrupole_coupling_size_MHz": 0.219, "highest_NQR_line_MHz": 0.178}, "H2": {"Vzz_1e21_V_per_m2": 2.89, "asymmetry": 0.09, "isotope": "2H", "quadrupole_coupling_size_MHz": 0.199, "highest_NQR_line_MHz": 0.154}, "H3": {"Vzz_1e21_V_per_m2": 2.66, "asymmetry": 0.08, "isotope": "2H", "quadrupole_coupling_size_MHz": 0.184, "highest_NQR_line_MHz": 0.142}, "H4": {"Vzz_1e21_V_per_m2": 2.5, "asymmetry": 0.24, "isotope": "2H", "quadrupole_coupling_size_MHz": 0.173, "highest_NQR_line_MHz": 0.14}, "H5": {"Vzz_1e21_V_per_m2": 2.71, "asymmetry": 0.03, "isotope": "2H", "quadrupole_coupling_size_MHz": 0.188, "highest_NQR_line_MHz": 0.142}, "H6": {"Vzz_1e21_V_per_m2": 2.86, "asymmetry": 0.12, "isotope": "2H", "quadrupole_coupling_size_MHz": 0.198, "highest_NQR_line_MHz": 0.154}, "H7": {"Vzz_1e21_V_per_m2": 2.82, "asymmetry": 0.04, "isotope": "2H", "quadrupole_coupling_size_MHz": 0.195, "highest_NQR_line_MHz": 0.148}, "H8": {"Vzz_1e21_V_per_m2": 2.83, "asymmetry": 0.05, "isotope": "2H", "quadrupole_coupling_size_MHz": 0.195, "highest_NQR_line_MHz": 0.149}, "H9": {"Vzz_1e21_V_per_m2": 2.81, "asymmetry": 0.06, "isotope": "2H", "quadrupole_coupling_size_MHz": 0.194, "highest_NQR_line_MHz": 0.148}, "H10": {"Vzz_1e21_V_per_m2": 2.68, "asymmetry": 0.03, "isotope": "2H", "quadrupole_coupling_size_MHz": 0.185, "highest_NQR_line_MHz": 0.14}, "H11": {"Vzz_1e21_V_per_m2": 2.84, "asymmetry": 0.08, "isotope": "2H", "quadrupole_coupling_size_MHz": 0.196, "highest_NQR_line_MHz": 0.151}, "H12": {"Vzz_1e21_V_per_m2": 2.77, "asymmetry": 0.07, "isotope": "2H", "quadrupole_coupling_size_MHz": 0.192, "highest_NQR_line_MHz": 0.147}, "H13": {"Vzz_1e21_V_per_m2": 2.9, "asymmetry": 0.07, "isotope": "2H", "quadrupole_coupling_size_MHz": 0.2, "highest_NQR_line_MHz": 0.153}, "H14": {"Vzz_1e21_V_per_m2": 2.8, "asymmetry": 0.03, "isotope": "2H", "quadrupole_coupling_size_MHz": 0.194, "highest_NQR_line_MHz": 0.147}, "H15": {"Vzz_1e21_V_per_m2": 2.82, "asymmetry": 0.04, "isotope": "2H", "quadrupole_coupling_size_MHz": 0.195, "highest_NQR_line_MHz": 0.148}, "H16": {"Vzz_1e21_V_per_m2": 2.89, "asymmetry": 0.05, "isotope": "2H", "quadrupole_coupling_size_MHz": 0.2, "highest_NQR_line_MHz": 0.152}, "N1": {"Vzz_1e21_V_per_m2": -7.68, "asymmetry": 0.67, "Vzz_axis": "at 87° to the line to its nearest atom, an H", "isotope": "14N", "quadrupole_coupling_size_MHz": 3.79, "highest_NQR_line_MHz": 3.48}, "N2": {"Vzz_1e21_V_per_m2": -5.16, "asymmetry": 0.59, "Vzz_axis": "at 85° to the line to its nearest atom, an H", "isotope": "14N", "quadrupole_coupling_size_MHz": 2.55, "highest_NQR_line_MHz": 2.29}, "N3": {"Vzz_1e21_V_per_m2": -10.8, "asymmetry": 0.5, "Vzz_axis": "at 40° to its shortest bond (to C)", "isotope": "14N", "quadrupole_coupling_size_MHz": 5.32, "highest_NQR_line_MHz": 4.65}, "N4": {"Vzz_1e21_V_per_m2": -4.31, "asymmetry": 0.09, "Vzz_axis": "towards a neighbouring C", "isotope": "14N", "quadrupole_coupling_size_MHz": 2.13, "highest_NQR_line_MHz": 1.65}, "S": {"Vzz_1e21_V_per_m2": 21.3, "asymmetry": 0.07, "isotope": "33S", "quadrupole_coupling_size_MHz": 35.7, "highest_NQR_line_MHz": 17.9}}}, "structure": {"cell": {"a": 8.428, "b": 8.834, "c": 11.233, "alpha": 77.63, "beta": 68.36, "gamma": 70.75}, "sites": [["C", "2i", 0.0017, 0.2949, 0.3682], ["C", "2i", 0.031, 0.8113, 0.4066], ["C", "2i", 0.0911, 0.7853, 0.5141], ["C", "2i", 0.1164, 0.8882, 0.2883], ["C", "2i", 0.1401, 0.3578, 0.3673], ["C", "2i", 0.157, 0.6947, 0.8809], ["C", "2i", 0.1944, 0.3213, 0.4777], ["C", "2i", 0.2252, 0.4554, 0.2622], ["C", "2i", 0.2286, 0.2841, 0.8795], ["C", "2i", 0.2422, 0.8364, 0.4952], ["C", "2i", 0.263, 0.935, 0.2736], ["C", "2i", 0.2667, 0.7542, 0.9271], ["C", "2i", 0.3268, 0.9076, 0.3778], ["C", "2i", 0.3357, 0.3715, 0.4786], ["C", "2i", 0.3616, 0.5062, 0.2645], ["C", "2i", 0.3555, 0.8764, 0.8332], ["C", "2i", 0.4195, 0.461, 0.3726], ["H", "2i", 0.0548, 0.3659, 0.1776], ["H", "2i", 0.0638, 0.9086, 0.2098], ["H", "2i", 0.085, 0.6114, 0.9478], ["H", "2i", 0.1342, 0.2372, 0.6689], ["H", "2i", 0.1795, 0.804, 1.0183], ["H", "2i", 0.1812, 0.4961, 0.1787], ["H", "2i", 0.2579, 0.9796, 0.8042], ["H", "2i", 0.2905, 0.8181, 0.5751], ["H", "2i", 0.3286, 0.9926, 0.1815], ["H", "2i", 0.3649, 0.6488, 0.955], ["H", "2i", 0.3746, 0.338, 0.5645], ["H", "2i", 0.4244, 0.582, 0.1835], ["H", "2i", 0.4434, 0.9436, 0.3656], ["H", "2i", 0.4233, 0.9212, 0.8783], ["H", "2i", 0.4519, 0.8226, 0.7468], ["H", "2i", 0.4699, 0.5019, 0.6279], ["N", "2i", 0.0294, 0.6821, 0.7434], ["N", "2i", 0.1099, 0.2373, 0.5849], ["N", "2i", 0.1441, 0.7408, 0.7678], ["N", "2i", 0.1549, 0.2963, 0.8054], ["S", "2i", 0.326, 0.2682, 0.9847]], "relaxed_in": "r²SCAN+rVV10", "starting_structure": "a measured one from the Crystallography Open Database"}, "ground_state": {"method": "r²SCAN+rVV10", "program": "dft", "energy_above_hull_meV_per_atom": 202, "magnetic_order": "none"}, "notes_on_the_results": {"notes": ["By Löwdin's projections, N1's p orbital along the axis of Vzz holds 1.53 electrons, and the two across it 1.18 each on average; N2's p orbital along the axis of Vzz holds 1.51 electrons, and the two across it 1.25 each on average; N3's p orbital along the axis of Vzz holds 1.56 electrons, and the two across it 1.10 each on average. These counts move charge from anions to cations, so they compare only between sites with like neighbours, and to about 0.03 electron. In our tests such counts followed large changes of a gradient, but not always those of about 10%.", "Where the asymmetry is near 1, Vzz's sign and axis say little.", "The remaining notes are on the crystal's structure and ground state.", "Its volume ends 6% smaller than in the measured structure from which it began. The calculation leaves out thermal and zero-point expansion.", "In our tests on crystals of molecules, so narrow a gap in r²SCAN+rVV10 was typically 25 to 40% narrower than HSE06's, which may itself be too narrow."]}, "run_times": {"this_property": ["r²SCAN+rVV10 single point with electric field gradients (76 atoms, 60 k-points): 49 s on 16 vCPUs (Intel Xeon).", "r²SCAN+rVV10 single point (76 atoms, 60 k-points): 31 s on 16 vCPUs (AMD EPYC).", "Together these used 21 vCPU-minutes."]}}